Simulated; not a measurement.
{"formula": "Na3LiNiTeO6", "space_group": "C2", "property": "effective masses", "method": {"name": "r²SCAN+U without spin–orbit coupling or phonons, as the bare bands' conductivity masses, averaged over each edge's carriers at 300 K", "program": "The DFT code and BoltzTraP2 26.3.1"}, "notes": ["A carrier's mass is the harmonic mean over directions.", "The distance to the next band is the least at one k-point, among the states within 0.1 eV of the edge.", "The masses are averaged over magnetic domains.", "The moments are held in their order, which a real crystal may have lost at 300 K. Another order, even of nearly the same energy, can halve or double a heavy mass.", "These masses can depend strongly on the U, and with the same U two codes differed by a quarter in one of our tests. Real carriers in such a crystal may hop as small polarons, which are left out.", "The remaining notes are on the crystal's structure and ground state.", "In our tests on oxides of divalent Mn or Ni, the gap in r²SCAN with a U was mostly too narrow, by up to 1.8 eV.", "r²SCAN+U can choose the wrong magnetic order, or give one to a crystal that really has none."], "caution": "Some of these results are doubtful; see the notes after them.", "structure": {"cell": {"a": 5.405, "b": 9.332, "c": 5.479, "beta": 107.86}, "sites": [["Na", "2a", 0, 0, 0], ["Na", "2a", 0, 0.3258, 0], ["Na", "2b", 0, 0.4765, 0.5], ["Li", "2a", 0, 0.6765, 0], ["Ni", "2b", 0, 0.142, 0.5], ["Te", "2b", 0, 0.8091, 0.5], ["O", "4c", 0.1988, 0.9649, 0.7053], ["O", "4c", 0.2259, 0.794, 0.283], ["O", "4c", 0.229, 0.6682, 0.7191]], "relaxed_in": "r²SCAN+U (U = 2.4 eV on Ni)", "starting_structure": "a calculated one from the Open Quantum Materials Database"}, "values": {"electron_mass_mₑ": 0.48, "electron_masses_by_direction_mₑ": {"at 15° from [101]": 0.47, "along b": 0.48, "at 14° from [10−1]": 0.5}, "electron_density_of_states_mass_mₑ": 0.47, "effective_density_of_conduction_states_at_300_K_per_cm3": 8.1e+18, "distance_to_the_next_conduction_band_of_its_spin_eV": 1.03, "hole_mass_mₑ": 20, "hole_masses_by_direction_mₑ": {"along b": 13, "at 3° from the normal to the ab plane": 20, "at 3° from a": 40}, "hole_density_of_states_mass_mₑ": 12, "effective_density_of_valence_states_at_300_K_per_cm3": 1e+21, "distance_to_the_next_valence_band_of_its_spin_eV": 0.09}, "ground_state": {"method": "r²SCAN+U", "program": "dft", "energy_above_hull_meV_per_atom": 22, "magnetic_order": "antiferromagnetic"}, "notes_on_the_results": {"notes": ["The magnetic cell is twice as large as the crystal's primitive cell. That folds the bands, so the next band can be the same one, brought from another wavevector."], "on_the_method": {"known_error": "We have no test on magnets or on bands as narrow as its holes', whose masses depend strongly on the functional and the U, and whose real carriers often hop as small polarons."}}, "run_times": {"this_property": ["r²SCAN+U single point with band energies, 5 runs (24 atoms, 144 k-points, spin-polarised): from 1.9 min (bands at 220 k-points) to 4.0 min (bands at 320 k-points) on 16 vCPUs (Intel Xeon), summing to 14 min.", "BoltzTraP2, band interpolation and Boltzmann transport (24 atoms, 6 bands, 552 irreducible k-points): 8 s on 4 vCPUs (AMD EPYC).", "Together these used 3.6 vCPU-hours."]}}